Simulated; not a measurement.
{"formula": "PdSe2O5", "space_group": "C2/c", "property": "Seebeck coefficient against doping and temperature", "of": {"carriers": "holes"}, "method": {"name": "Boltzmann equation at a constant relaxation time, on r²SCAN's bands with spin–orbit coupling and without rVV10", "program": "The DFT code and BoltzTraP2 26.3.1"}, "notes": ["BoltzTraP2 interpolated the bands from 239 k-points that symmetry leaves distinct, and misses further points near the edges by about 1 meV.", "Each mass is that of one parabolic band with as many holes and the same conductivity or Seebeck coefficient. Those are of the holes alone, and count the undoped crystal's own among them.", "While one sign of carrier conducts, the coefficient depends on how the relaxation time changes with energy, and not on its length. The second set of values has scattering in proportion to the density of states, which in doped crystals missed measurements by more, nearly always falling short, and sometimes had the wrong sign.", "The highest power factor is sought among the dopings of 10¹⁷ to 10²¹ per cm³ that give the coefficient the carriers' own sign, and leave the Fermi level within 0.5 eV of the gap.", "Doping only moves the Fermi level in the static crystal's bands, which is crude at 10²¹ per cm³. Phonon drag and polarons are left out, and whether the crystal can be so doped or so heated isn't calculated.", "The remaining notes are on the crystal's structure and ground state.", "In our tests on compounds of Rh, Ir, Pd, Pt or Au with oxygen or a halogen, the gap in r²SCAN+rVV10 was typically 30 to 50% narrower than HSE06's, which may itself be too wide."], "caution": "Some of these results are doubtful; see the notes after them.", "structure": {"cell": {"a": 12.172, "b": 5.598, "c": 7.065, "beta": 107.59}, "sites": [["Pd", "4a", 0, 0, 0], ["Se", "8f", 0.1397, 0.4115, 0.3208], ["O", "4e", 0, 0.5509, 0.25], ["O", "8f", 0.1296, 0.2299, 0.1266], ["O", "8f", 0.1292, 0.2314, 0.5076]], "relaxed_in": "r²SCAN+rVV10", "starting_structure": "a measured one from the Crystallography Open Database"}, "values": {"net_doping_per_cm3": [1e+18, 1e+19, 1e+20, 1e+21], "seebeck_coefficient_microvolt_per_K": {"300 K": [716, 518, 320, 126], "600 K": [761, 562, 364, 160], "900 K": [489, 576, 382, 179]}, "seebeck_coefficient_with_scattering_by_density_of_states_microvolt_per_K": {"300 K": [704, 506, 311, 139], "600 K": [770, 572, 373, 174], "900 K": [364, 580, 388, 184]}, "seebeck_coefficient_by_axis_microvolt_per_K": {"best conducting": {"300 K": [721, 523, 325, 129], "600 K": [763, 565, 366, 162], "900 K": [595, 579, 382, 178]}, "second": {"300 K": [654, 455, 256, 54], "600 K": [708, 510, 312, 117], "900 K": [-376, 518, 368, 184]}, "third": {"300 K": [743, 544, 342, 108], "600 K": [758, 561, 361, 157], "900 K": [-9, 620, 444, 262]}}, "conductivity_over_relaxation_time_1e18_per_ohm_m_s": {"300 K": [0.01, 0.1, 1.0, 9.8], "600 K": [0.0092, 0.092, 0.92, 8.7], "900 K": [0.011, 0.08, 0.79, 7.4]}, "conductivity_over_relaxation_time_by_axis_1e18_per_ohm_m_s": {"best conducting": {"300 K": [0.029, 0.29, 2.9, 28], "600 K": [0.026, 0.26, 2.6, 25], "900 K": [0.03, 0.23, 2.3, 21]}, "second": {"300 K": [0.0024, 0.024, 0.23, 1.3], "600 K": [0.0013, 0.013, 0.13, 0.92], "900 K": [0.0036, 0.0098, 0.093, 0.78]}, "third": {"300 K": [9.2e-05, 0.00092, 0.0095, 0.1], "600 K": [8.4e-05, 0.00084, 0.0084, 0.077], "900 K": [0.00018, 0.00082, 0.0081, 0.078]}}, "undoped_seebeck_coefficient_microvolt_per_K": {"600 K": -99, "900 K": -95}, "undoped_seebeck_coefficient_with_scattering_by_density_of_states_microvolt_per_K": {"600 K": -416, "900 K": -275}, "undoped_seebeck_coefficient_by_axis_microvolt_per_K": {"best conducting": {"600 K": 249, "900 K": 134}, "second": {"600 K": -981, "900 K": -696}, "third": {"600 K": -748, "900 K": -622}}, "undoped_conductivity_over_relaxation_time_1e18_per_ohm_m_s": {"600 K": 0.00012, "900 K": 0.0085}, "undoped_conductivity_over_relaxation_time_by_axis_1e18_per_ohm_m_s": {"best conducting": {"600 K": 0.00025, "900 K": 0.018}, "second": {"600 K": 9.6e-05, "900 K": 0.0068}, "third": {"600 K": 2.5e-06, "900 K": 0.00025}}, "undoped_carriers_of_each_sign_per_cm3": {"600 K": 5600000000000000.0, "900 K": 4.6e+17}, "fermi_level_below_the_valence_band_top_eV": {"300 K": [-0.16, -0.1, -0.04, 0.04], "600 K": [-0.36, -0.24, -0.12, 0.02], "900 K": [-0.56, -0.4, -0.22, -0.02]}, "conductivity_mass_in_electron_masses": {"300 K": [2.7, 2.7, 2.7, 2.9], "600 K": [3.1, 3.1, 3.1, 3.2], "900 K": [3.5, 3.5, 3.6, 3.8]}, "seebeck_mass_in_electron_masses": {"300 K": [5.6, 5.6, 5.5, 4.8], "600 K": [4.0, 4.0, 3.9, 3.4], "900 K": [3.1, 3.1, 3.0, 2.7]}, "highest_power_factor_over_relaxation_time_1e10_W_per_m_K2_s": {"300 K": 17, "600 K": 23, "900 K": 24}, "doping_at_that_power_factor_per_cm3": {"300 K": 6e+20, "600 K": 7e+20, "900 K": 9e+20}, "seebeck_coefficient_at_that_power_factor_microvolt_per_K": {"300 K": 174, "600 K": 188, "900 K": 193}, "gap_of_these_bands_eV": 1.23}, "ground_state": {"method": "r²SCAN+rVV10", "program": "dft", "energy_above_hull_meV_per_atom": 0, "magnetic_order": "none"}, "notes_on_the_results": {"notes": ["The undoped crystal's own electrons and holes change the coefficient by 10 μV/K or more up to 10¹⁸ per cm³ at 900 K, and the second set's often at heavier doping and lower temperature too. Those values hang on the gap, and on giving electrons and holes the same relaxation time. r²SCAN usually makes a gap too narrow. HSE06 gives these bands a gap of 2.84 eV.", "The bands have a gap of 1.23 eV, against a gap of 1.25 eV without spin–orbit coupling.", "Within 0.3 eV of their top, the valence bands have maxima at the zone-boundary point k = (0.5, 0.5, 0) (one valley). Here k is in the reciprocal axes of the conventional cell. Valleys with a barrier of under 15 meV between them count as one.", "The undoped values hang on the gap, and the coefficient above all on the assumption that electrons and holes have the same relaxation time. At 600 K they hold only for a perfect crystal, since a real one's defects can outnumber so few carriers. At 600 K the coefficient can be tens of μV/K off, since the sums count no state over 18 kT from the Fermi level. At 300 K the gap is too wide for the sums to give them.", "The values without an axis are for grains of all orientations side by side. In so low a symmetry the axes are the conductivity's principal ones, which are found anew at each doping and temperature. It can conduct under 5% as well along the second and along the third as it does at best, so the coefficient there is of little use, and a few carriers of the other sign can set it."], "on_the_method": {"known_error": "In our only tests with gaps over 1 eV in r²SCAN, on three oxides and TiCoSb, whose gaps reach 2.2 eV, it fell short of all 14 measured coefficients, typically by a third."}}, "run_times": {"this_property": ["r²SCAN single point, 2 runs (16 atoms): 14 s (48 k-points) and 14 s (200 k-points) on 4 vCPUs.", "r²SCAN single point with band energies (16 atoms, 48 k-points, bands at 88 k-points): 10 s on 16 vCPUs (AMD EPYC).", "r²SCAN single point with band energies (16 atoms, 48 k-points, bands at 26 k-points): 13 s on 4 vCPUs (Intel Xeon 6975P-C).", "r²SCAN+SOC single point with band energies, 2 runs (16 atoms, 48 k-points): 29 s (bands at 58 k-points) and 66 s (bands at 201 k-points) on 16 vCPUs (AMD EPYC).", "BoltzTraP2, band interpolation and Boltzmann transport (16 atoms, 9 bands, 239 irreducible k-points): 3 s on 4 vCPUs (AMD EPYC).", "BoltzTraP2, band interpolation and search for valleys (16 atoms, 9 bands, 239 irreducible k-points): 2 s on 4 vCPUs (AMD EPYC).", "Together these used 31 vCPU-minutes."]}}